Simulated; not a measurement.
{"formula": "La2ScAlO6", "space_group": "P2_1/c", "property": "point defect", "of": {"defect": "Sc on La's site"}, "method": {"name": "HSE06 supercell at one k-point, with the atoms held where r²SCAN left them after a search in PBEsol, and corrected for its size", "program": "VASP 6.6.1, with our DFT code for the band gap and the permittivities, and pydefect 0.10.1 for the correction"}, "notes": ["Charges from +2 to −2 were calculated, in a supercell of 80 atoms whose images lie 11.1 Å apart. There, at one mean-value k-point, away from Γ, VASP relaxed 18 defect structures with PBEsol, and then, with r²SCAN, the best at each charge that the defect held. A relaxation stops, often at its first step in the second functional, once it is predicted to gain under 4 meV more in the first or 8 meV in the second, and that gain is counted. One that runs out of steps may have up to 50 meV left. The size correction (after Kumagai and Oba) uses a static permittivity of 26 to 30 by axis.", "VASP then ran HSE06 on five of the defect's structures and on the perfect cell, with the atoms held. Those are the states that were stable in r²SCAN or might become so, with any other spin that lay lowest in PBEsol but that neither of the two could hold, and the hybrid hasn't tested any other charge. The valence-band top is the perfect cell's highest level, moved by r²SCAN's step from its k-point to the true top, and the gap of 5.9 eV is HSE06's by our DFT code.", "Where Sc has a partly filled d or f shell, its levels are less sure, since its structures and spins come from semilocal functionals, and a hybrid too can misplace such a shell. Much of the conduction-band bottom lies on La, whose 4f levels r²SCAN misplaces, so the defect's levels are less sure than usual.", "An electron that might trap itself beside it wasn't sought. This Sc has no valence electron left to give once the defect's charge is 0, so at +2 the further holes are on the host's atoms. Only the nearest neighbours are listed, so longer bonds may be left out.", "The remaining notes are on the crystal's structure and ground state.", "The gap in r²SCAN is typically 20 to 30% too narrow, by our tests."], "caution": "Some of these results are doubtful; see the notes after them.", "structure": {"cell": {"a": 5.555, "b": 5.548, "c": 9.593, "beta": 125.12}, "sites": [["La", "4e", 0.257, 0.0227, 0.7509], ["Sc", "2a", 0, 0, 0], ["Al", "2d", 0.5, 0, 0.5], ["O", "4e", 0.1869, 0.0118, 0.2605], ["O", "4e", 0.2743, 0.7136, 0.0391], ["O", "4e", 0.3273, 0.2322, 0.0394]], "relaxed_in": "r²SCAN", "starting_structure": "a calculated one from the Alexandria database"}, "values": {"host_band_gap_eV": 5.91, "stable_charges": [2, 0, -1], "transition_levels": [{"charges": "+2/0", "above_valence_band_eV": 0.75, "below_conduction_band_eV": 5.16}, {"charges": "0/-1", "above_valence_band_eV": 5.34, "below_conduction_band_eV": 0.57}]}, "ground_state": {"method": "r²SCAN", "program": "our DFT code", "energy_above_hull_meV_per_atom": 17, "magnetic_order": "none"}, "notes_on_the_results": {"notes": ["As the Fermi level rises through the gap, the defect's charge goes from +2 to 0, then −1. (+2/0) lies 0.75 eV above the valence-band top and 5.16 eV below the conduction-band bottom. It takes more than one electron at once (negative U), and there the charge +1 lies 0.41 eV higher. (0/−1) lies 5.34 eV above the valence-band top and 0.57 eV below the conduction-band bottom.", "Counting from the valence-band top, the study from r²SCAN's energies, in the same gap, has (+2/0) at 0.67 eV; (0/−1) at 5.31 eV; (−1/−2) at 5.89 eV.", "At a charge of 0, it has 8 O at 2.19 to 2.99 Å, where La had 8 O at 2.41 to 2.85 Å. At a charge of −1, with one unpaired electron and 80% of the atoms' spin on one Sc, it has 6 O at 2.24 to 2.47 Å, where La had 8 O at 2.41 to 2.85 Å (of which 3 O are now 3.07 to 3.28 Å away), and lies 0.7 Å off the site. At a charge of +2, it has 7 O at 2.10 to 2.88 Å, where La had 8 O at 2.41 to 2.85 Å (of which 2 O are now 3.05 to 3.26 Å away), and lies 0.6 Å off the site, and one O atom has moved 1.4 Å off its site, and two O have formed a bond of 1.52 Å.", "At a charge of +2, HSE06 leaves a force of 0.8 eV/Å, net of any in the perfect cell, on an atom, so that state might gain up to some tenths of an eV by relaxing.", "In the study in r²SCAN, but for the move of the valence-band top to HSE06's, the last hole at a charge of +2 is bound hardly more deeply, if at all, than one that traps itself in the perfect crystal, which gains at least 0.32 eV with its self-interaction avoided. So it may belong or pass to the host, and that charge may not be stable. In the study in r²SCAN, the last electron at a charge of −1 is bound hardly more deeply, if at all, than one that traps itself in the perfect crystal, which gains 0.56 eV with its self-interaction avoided. So it may belong or pass to the host, and that charge may not be stable. HSE06 often makes so wide a gap too narrow, by a few tenths of an eV or, in the widest, by over 2 eV, so levels may lie further from one edge or both than is given, and one just inside the true gap may be missed."], "on_the_method": {"known_error": "This sort of defect wasn't checked systematically, but donors' levels deeper than 0.1 eV were 0.3 eV from measured ones on average, and anion vacancies' 0.5 eV."}}, "run_times": {"this_property": ["Our DFT code, r²SCAN single point (20 atoms, 36 k-points): 9 s on 4 vCPUs (Intel Xeon).", "Our DFT code, HSE06 single point with band energies (20 atoms, 24 k-points, bands at 4 k-points): 1.7 min on 16 vCPUs (AMD EPYC).", "Our DFT code, r²SCAN single point with band energies (20 atoms, 72 k-points, bands at 4 k-points): 17 s on 4 vCPUs (Intel Xeon).", "Our DFT code, r²SCAN DFPT Γ-point phonons, permittivity and Born charges with their ground state (20 atoms, 36 k-points, further k-points of its own for the field's response): 44 s on 16 vCPUs (AMD EPYC).", "pydefect, finite-size charge corrections, 30 runs: 2 to 5 s each on 4 vCPUs, summing to 89 s.", "Its runs, timed or not, include those on the perfect crystal, and the semilocal search for the defect's structures."]}}